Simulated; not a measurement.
{"formula": "ZrIrPdIn", "space_group": "F-43m", "property": "orbital make-up of the electronic states", "method": {"name": "r²SCAN, with Löwdin's projections of the states", "program": "our DFT code", "known_error": "In our tests on 61 crystals, our DFT code and VASP agreed within 0.05 eV on a centre and 1 point on a share nine times in ten, but another choice of orbitals often changes a share by 10 to 60% of itself, and typically moves a centre by 0.1 eV, or by 0.3 for an early metal's d and 0.7 for a metal's p."}, "notes": ["Our DFT code projects the states on free atoms' orbitals, made orthogonal by Löwdin's method, and our own script averages over energy, so counts and shares are approximate.", "A shell's centre is the mean energy of the middle 80% of its filled states, over all its element's atoms, and its marks are the means around their 10% and 90% points. Its count includes its share of the bonds, so a formally empty shell has one too.", "Energies are from the Fermi level, and states are counted down to −12 eV, or −17 for Zr 4d, In 5s and In 5p. A shell may have gaps between its marks, so its centre is a mean and needn't be a level. Weight in a distant band can pull a mark far out, and the centre too.", "Densities of states are of both spins, and are converged to about 5%, except beside narrow peaks and in dips. Those at the Fermi level are averaged over about 0.1 eV, so beside a steep edge they take in its tail.", "The rest of the states lies in shells that aren't named, such as most elements' outer s, or in no orbital, as between the atoms. Most metals' empty p shells aren't projected on, so their neighbours' counts and shares take in part of that weight.", "These states are calculated without spin–orbit coupling, which would split In 5p and Ir 5d."], "values": {"filled_shells": {"Zr 4d": {"electrons_per_atom": 2.9, "centre_eV": -3.12, "lower_mark_eV": -5.8, "upper_mark_eV": -0.6}, "Ir 5d": {"electrons_per_atom": 8.1, "centre_eV": -2.87, "lower_mark_eV": -4.6, "upper_mark_eV": -1.4}, "Pd 4d": {"electrons_per_atom": 9.3, "centre_eV": -3.67, "lower_mark_eV": -4.9, "upper_mark_eV": -1.9}, "In 5s": {"electrons_per_atom": 1.1, "centre_eV": -6.79, "lower_mark_eV": -8.4, "upper_mark_eV": -2.0}, "In 5p": {"electrons_per_atom": 2.3, "centre_eV": -3.67, "lower_mark_eV": -5.9, "upper_mark_eV": -0.7}}, "states_at_the_fermi_level_per_eV_per_atom": 0.56, "mean_states_per_eV_per_atom_in_ranges_from_the_fermi_level": {"−1.5 to 0 eV": 0.42, "−0.3 to 0 eV": 0.48, "0 to 0.3 eV": 0.66, "0 to 1.5 eV": 0.44}, "shares_at_the_fermi_level_percent": {"Zr 4d": 28, "Ir 5d": 26, "In 5p": 19, "Pd 4d": 16, "In 5s": 2, "the rest": 9}, "states_at_the_fermi_level_per_eV_per_atom_of_its_element": {"Zr 4d": 0.62, "Ir 5d": 0.6, "Pd 4d": 0.35, "In 5s": 0.044, "In 5p": 0.44}}, "structure": {"cell": {"a": 6.545}, "sites": [["Zr", "4a", 0, 0, 0], ["Ir", "4c", 0.25, 0.25, 0.25], ["Pd", "4d", 0.75, 0.75, 0.75], ["In", "4b", 0.5, 0.5, 0.5]], "relaxed_in": "r²SCAN", "starting_structure": "a calculated one from the Alexandria database"}, "ground_state": {"method": "r²SCAN", "program": "our DFT code", "energy_above_hull_meV_per_atom": 51, "magnetic_order": "none"}, "notes_on_the_results": {"notes": ["Within 1.5 eV of the Fermi level the density of states, per eV and atom and averaged over about 0.1 eV, is highest (0.69) at −0.60 eV. It stays above half of that from −0.88 to +0.78 eV. Within 1.5 eV of the Fermi level it is lowest (0.15) at −1.10 eV."]}, "run_times": {"this_property": ["Our DFT code, r²SCAN single point with density of states (4 atoms, 9×9×9 k-mesh, 17×17×17 k-mesh for the density of states): 18 s on 4 vCPUs (AMD EPYC)."]}}